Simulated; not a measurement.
{"formula": "LaTi2Al20", "space_group": "Fd-3m", "property": "relaxed structure and formation energy", "method": {"name": "r²SCAN", "program": "dft", "known_error": "On alloys and other crystals with few anions or none in our tests, it missed measured formation enthalpies by 0.05 eV per atom and volumes by 1.5% on average. Its competing phases and elements may have used one too. Put on one zero, their energies agreed within 0.13 meV per atom in nine of ten, but about one magnetic run in fifty ended in another state."}, "notes": ["A learned potential took the relaxation's first steps, and DFT finished it. No distortion of lower symmetry was looked for, except any that an order of spins or orbitals brings, so the crystal may be unstable against one.", "The hull is built from a list of measured and predicted phases of these elements, in the same method. Most of those were relaxed by a learned potential and then loosely by DFT, which in a few left the potential's cell as it was.", "In our tests the cohesive energies of 22 transition metals missed by 0.4 eV per atom on average, and a compound carries its elements' errors in proportion.", "The states at the Fermi level are averaged over about 0.1 eV.", "A label such as Al1 counts that element's sites, in the structure's order.", "The formation energy is relative to double hcp La, ω-Ti (lower in r²SCAN than its usual form) and fcc Al.", "Our list of phases has no other structure of this formula, so none was compared."], "values": {"formation_energy_eV_per_atom": -0.247, "energy_above_hull_meV_per_atom": 0, "cohesive_energy_eV_per_atom": 3.95, "band_gap_eV": 0.0, "states_at_fermi_level_per_eV_per_atom": 0.31, "unenhanced_sommerfeld_coefficient_mJ_per_K2_per_mol_of_atoms": 0.74, "density_g_per_cm3": 3.27, "volume_Å3_per_atom": 17.1, "magnetic_order": "none", "dimensions_of_bonding": 3, "is_polar": false, "nearest_neighbours_Å": {"Ti–Al": 2.6, "Al–Al": 2.73, "La–Al": 3.17}, "neighbours": {"La": "16 Al (4 at 3.17 and 12 at 3.25 Å)", "Ti": "12 Al (6 at 2.60 and 6 at 2.82 Å) [icosahedron]", "Al1": "12 Al at 3.14 Å and 2 La at 3.17 Å", "Al2": "2 Ti at 2.60 Å and 10 Al (2 at 2.73, 4 at 2.85 and 4 at 2.87 Å)", "Al3": "10 Al at 2.73 to 3.14 Å, 1 Ti at 2.82 Å and 1 La at 3.25 Å"}, "lowest_mixture_of_other_formulas": [{"formula": "Al", "share_of_atoms": 0.449}, {"formula": "TiAl3", "space_group": "I4/mmm", "share_of_atoms": 0.348, "formation_energy_eV_per_atom": -0.44}, {"formula": "La3Al11", "space_group": "Immm", "share_of_atoms": 0.203, "formation_energy_eV_per_atom": -0.414, "structure_is_from": "the Materials Project"}], "energy_above_that_mixture_meV_per_atom": -10}, "measured": ["Measured at 298 K: a = 14.771 Å (Kangas et al., Journal of Solid State Chemistry, 2012; COD 1562862). The relaxed volume is 2.4% smaller. In the measured cell, the relaxed fractional coordinates put every atom within 0.01 Å of its measured place.", "Measured: volume 17.52 Å³/atom (298 K, diffraction)."], "structure": {"origin_choice": 2, "cell": {"a": 14.653}, "sites": [["La", "8a", 0.125, 0.125, 0.125], ["Ti", "16d", 0.5, 0.5, 0.5], ["Al", "16c", 0, 0, 0], ["Al", "48f", 0.4873, 0.125, 0.125], ["Al", "96g", 0.0589, 0.0589, 0.3262]], "relaxed_in": "r²SCAN", "before_relaxation": {"source": "a measured one from the Crystallography Open Database", "space_group": "Fd-3m", "origin_choice": 2, "cell": {"a": 14.771}, "sites": [["La", "8a", 0.125, 0.125, 0.125], ["Ti", "16d", 0.5, 0.5, 0.5], ["Al", "16c", 0, 0, 0], ["Al", "48f", 0.4871, 0.125, 0.125], ["Al", "96g", 0.0591, 0.0591, 0.3256]]}}, "notes_on_the_results": {"notes": ["The relaxed crystal is itself among the listed phases, one from the Materials Project, and the Materials Project or the COD lists a sample in its space group.", "No moments survive from a start with parallel spins."]}, "run_times": {"relaxation_and_ground_state": ["The learned potential PET-MAD, first guess at the structure, which DFT may not use (46 atoms): 7 s on 4 vCPUs (AMD EPYC).", "r²SCAN single point (46 atoms, 16 k-points, spin-polarised): 18 s on 4 vCPUs (AMD EPYC).", "r²SCAN single point, 3 runs (46 atoms): from 5 s (4×4×4 k-mesh, light settings) to 11 s (4×4×4 k-mesh, spin-polarised, light settings) on 16 vCPUs (AMD EPYC), summing to 25 s.", "r²SCAN relaxation (46 atoms, 4×4×4 k-mesh, 4 steps): 13 s on 16 vCPUs (AMD EPYC).", "r²SCAN single point with band energies (46 atoms, 4×4×4 k-mesh, bands at 32 k-points): 21 s on 16 vCPUs (Intel Xeon).", "Together these used 17 vCPU-minutes."]}}